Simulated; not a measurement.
{"step": "CHCHCHCH* → CHCHCH* + CH*", "face": "TiN(100)", "about": "Part of a network of reactions for the thermal atomic layer deposition of TiN on itself. The slab was cut from the crystal at rev-vdW-DF2's lattice (a = 4.230 Å), and is 6.4 Å thick, with its lowest 50% of atoms held and N and Ti outermost. In rev-vdW-DF2 it had the lowest surface energy of 6 endings with the film's own formula, of 6 low-index faces that aren't polar, each in its smallest cell. In rev-vdW-DF2's tests of this slab with Cl, CO and an adatom, a finer k-mesh than the energies' moved an energy of adsorption by up to 0.03 eV (1.4%), a wider cell (where the site was the same) by 0.010 eV (0.5%), and more held layers by 0.12 eV (6.2%), where the percentages are of those energies' mean size. Its low work function can bring the program's warning of density in the vacuum, but 7.5 Å more vacuum moved the energies of NH₃, NH₂ and Br by under 0.001 eV (0.1% of their binding). Vibrations are taken on a rigid slab, so by the reduced mass the stretch of a bond to one of its N, other than H's, can be a quarter or more too low.", "method": "Plane-wave PAW DFT in our DFT code. rev-vdW-DF2 made the structures and vibrations, from starts that learned potentials proposed, and r²SCAN+rVV10, optB88-vdW and RPBE are single points on those structures. optB88-vdW is close kin to rev-vdW-DF2, so their agreement shows little, and RPBE has no dispersion, so it binds large fragments too weakly. A star marks what is adsorbed. Each fragment is alone in its cell on a clean face, where a film that grows is crowded and rough. Energies are electronic, with no zero-point energy unless they say so. The slab is Ti48N48, with its lowest 48 atoms held, in a cell of 1.07 nm² by 22.5 Å, with a dipole correction. Its k-mesh is 2×2 shifted for structures and 3×3 for energies, which are extrapolated from a Gaussian smearing of 0.2 eV. Each energy had a search for lower electronic states. rev-vdW-DF2's also tested for a magnet, and the other methods have spin only where it found one. Wavenumbers are with the slab held still, so by the reduced mass the stretch of a bond to one of its atoms is too low, by up to about half where that atom is much the lighter. Reactants and products are each at their lowest found, and apart, from runs that aren't among those timed here. Atoms count as bonded within 1.22 times the sum of their covalent radii plus 0.1 Å, and hollows of different stacking aren't told apart.", "search": "The learned potential PET-MAD began 18 scans and 40 guesses with the bonds half made, and refined the lowest, which it also tried at 24 other places. Another learned potential climbed from 32 copies of the lowest tops. DFT tried 2 of the lowest paths, and a lower one may exist. Moves between sites and conformers are taken to be faster than the step. One calculator jumped between all these structures, which is the likely cause of any warning on its trajectory's energy.", "known_errors": ["Against 15 barriers of small molecules on Ru, Rh, Ir and NiAl, derived from measurements (three are those of functionals that match molecular beams, one of them RPBE), the mean absolute error was 0.41 eV (46% of the mean size) in rev-vdW-DF2, 0.50 (55%) in r²SCAN+rVV10, 0.35 (39%) in optB88-vdW and 0.16 (18%) in RPBE. On average rev-vdW-DF2 put the 7 from the gas 0.56 eV (77%) too low, the 5 splittings on the surface 0.29 eV (31%) too low and the 3 recombinations 0.28 eV (22%) too high. In rev-vdW-DF2, 29 differences between them of over 0.2 eV (0.87 on average) were 58% off, and 86% had the right sign. So rev-vdW-DF2 missed our pass mark (0.2 eV and 25%, with differences under 50% off and 85% right in sign). RPBE met it. Trends between faces are barely tested. No measured case had a halogen, a precursor or a large ligand, or was on Mo or a silicide.", "A random 162 steps were searched again on PET-MAD alone, about three times as hard and from another seed. In rev-vdW-DF2 its top was over 0.1 eV lower (about 14% of a typical barrier) in 24, and that much higher in 11. Only 10 of the lower ones were converged saddles that lead to the products, and those were at most 0.5 eV lower.", "As a test of the program alone, VASP made r²SCAN+rVV10 single points on the same structures for 1099 steps of smaller fragments without spin. Its barriers differed from our DFT code's by a mean 0.004 eV (0.6% of their mean size), and by at most 0.03."], "outcome": "The top is a saddle that was converged on DFT's forces, with a negative curvature along its mode. DFT relaxations from its two sides gave the structures before and after it. Those could stop at 0.05 eV/Å, so either may be a shelf and no true minimum.", "top_above_the_reactants_eV": {"rev-vdW-DF2": 1.74, "r²SCAN+rVV10": 1.97, "optB88-vdW": 1.98, "RPBE": 2.4, "range": "0.66 eV, 33% of their mean size (0.24 eV without RPBE)"}, "reaction_energy_eV": {"rev-vdW-DF2": 1.41, "r²SCAN+rVV10": 1.39, "optB88-vdW": 1.45, "RPBE": 1.69, "range": "0.30 eV, 20% of their mean size (0.06 eV without RPBE)", "signs": "agree"}, "rates": {"about": "By transition-state theory, at kT/h over the highest in free energy of the top and the two sides, with no tunnelling, diffusion or count of equivalent paths. Where two fragments meet, a constant is per site, and is to be multiplied by both coverages. The adsorbate's atoms vibrate harmonically on a rigid slab, with imaginary modes and those under 50 cm⁻¹ raised to that, which understates the entropy of what is loosely bound.", "°C": [200, 300, 400], "forward": {"rev-vdW-DF2_zero_point_change_to_the_top_eV": -0.04, "rev-vdW-DF2_prefactor_over_the_top_at_300_°C_per_s": "5.0e+11", "log10_rate_constant_per_s": {"rev-vdW-DF2": [-6.5, -3.3, -1.1], "r²SCAN+rVV10": [-8.8, -5.3, -2.7], "optB88-vdW": [-9.0, -5.4, -2.9], "RPBE": [-13.5, -9.1, -6.0], "range": [7.0, 5.8, 4.9], "range_without_RPBE": [2.5, 2.1, 1.8]}}, "backward": {"rev-vdW-DF2_zero_point_change_to_the_top_eV": 0.05, "rev-vdW-DF2_prefactor_over_the_top_at_300_°C_per_s": "1.0e+12", "log10_rate_constant_per_s": {"rev-vdW-DF2": [7.9, 8.6, 9.1], "r²SCAN+rVV10": [5.3, 6.5, 7.3], "optB88-vdW": [5.8, 6.9, 7.6], "RPBE": [3.9, 5.3, 6.2], "range": [4.0, 3.3, 2.9], "range_without_RPBE": [2.6, 2.1, 1.8]}}}, "in_rev-vdW-DF2": {"apart": {"CHCHCHCH*": "C to 1 Ti (×2)", "CH*": "C to 1 N and 2 Ti", "CHCHCH*": "C to 1 Ti (×2)"}, "along_the_path": {"before": {"eV_against_the_top_on_the_structures_mesh": -0.89, "parting_C5–C7_Å": 1.51, "bonded": "C to 1 N and 2 Ti (×2); C to 1 Ti"}, "top": {"eV_against_the_top_on_the_structures_mesh": 0.0, "parting_C5–C7_Å": 2.29, "bonded": "C to 1 N and 2 Ti (×2); C to 1 Ti"}, "after": {"eV_against_the_top_on_the_structures_mesh": -0.18, "parting_C5–C7_Å": 3.1, "bonded": "C to 1 N and 2 Ti (×2); H to 1 Ti; C to 1 Ti"}}, "at_the_top": {"bonds_to_the_slab_Å": {"C1–N(s)": [1.43], "C1–Ti(s)": [2.35, 2.52], "C5–Ti(s)": [2.1], "C7–N(s)": [1.4], "C7–Ti(s)": [2.09, 2.37]}, "own_bonds_Å": {"C1–H2": 1.12, "C1–C3": 1.43, "C3–H4": 1.1, "C3–C5": 1.38, "C5–H6": 1.1, "C7–H8": 1.1}, "bader_charge_e": -0.47, "bader_charges_e": {"C1": 0.06, "H2": -0.06, "C3": -0.06, "H4": 0.0, "C5": -0.38, "H6": 0.0, "C7": -0.08, "H8": 0.04}, "work_function_eV": {"clean": 3.17, "with_it": 3.44}, "d_band_centre_of_the_bonded_atoms_when_clean_eV": 0.79, "largest_move_of_a_slab_atom_Å": 0.31, "wavenumbers_cm-1": "172i 167 204 267 382 437 467 571 589 692 766 785 789 897 1017 1053 1127 1225 1398 1442 2689 2977 2982 3027", "structure_Å": "C1 0.00 0.00 1.42; H2 1.04 0.23 1.77; C3 -0.90 -0.36 2.47; H4 -0.55 -0.18 3.49; C5 -2.16 -0.84 2.15; H6 -2.84 -1.05 2.98; C7 -3.27 0.94 1.24; H8 -2.86 1.41 2.14; Ti(s) -0.53 1.71 -0.10; Ti(s) 1.95 -0.08 -0.17; N(s) -0.20 -0.47 0.08; Ti(s) -2.49 -0.98 0.08; Ti(s) -4.89 0.75 -0.06; N(s) -2.64 1.21 0.02"}}, "run_times": ["a search for a fragment's poses with the learned potential PET-MAD (104 atoms): 574 s on 16 vCPUs (Intel Xeon).", "a search for a step's saddles with the learned potential PET-MAD (104 atoms): 1,042 s on 16 vCPUs (Intel Xeon).", "rev-vdW-DF2 search for a saddle and its ends in our DFT code, with the learned potential PET-MAD choosing the steps (104 atoms): 540 s on 16 vCPUs (AMD EPYC).", "rev-vdW-DF2 relaxation of a slab in our DFT code (96 atoms): 72 s on 16 vCPUs (Intel Xeon).", "rev-vdW-DF2 single point on a slab in our DFT code, with a search for lower electronic states, 3 runs (96 to 104 atoms): 50 to 383 s each on 16 vCPUs (AMD EPYC, Intel Xeon).", "r²SCAN+rVV10 single point on a slab in our DFT code, with a search for lower electronic states, 2 runs (96 to 104 atoms): 116 to 131 s each on 16 vCPUs (AMD EPYC).", "optB88-vdW single point on a slab in our DFT code, with a search for lower electronic states, 2 runs (96 to 104 atoms): 96 to 105 s each on 16 vCPUs (Intel Xeon).", "RPBE single point on a slab in our DFT code, with a search for lower electronic states, 2 runs (96 to 104 atoms): 47 to 68 s each on 16 vCPUs (Intel Xeon).", "searches for saddles and their ends with a learned potential, and not DFT (104 atoms): 16 s on one shared H100.", "rev-vdW-DF2 force constants of an adsorbate by finite differences in our DFT code, 2 runs (104 atoms): 367 to 1,469 s each on 16 vCPUs (AMD EPYC, Intel Xeon)."]}